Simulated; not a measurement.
{"formula": "CaScGa2Al2", "space_group": "P-3m1", "property": "Bader charges", "method": {"name": "r²SCAN, with Bader's analysis of the density", "program": "our DFT code", "known_error": "In our tests on over 100 crystals, our DFT code's and VASP's mean charges of an element differed by 0.01 e in the median, and by about 0.3 e at most, in perchlorates, where our DFT code's match a calculation with all the electrons."}, "notes": ["A Bader charge is not an oxidation state: in a salt it's usually smaller, and in an alloy it also counts how the atoms share the space.", "Our own script averages the atoms' charges, and gives any maximum of the density on a bond between two like atoms of a non-metal or metalloid to those atoms.", "Electrons between the atoms, as in an electride, count as an atom's unless the density has a maximum there."], "structure": {"cell": {"a": 4.37, "c": 7.278}, "sites": [["Ca", "1a", 0, 0, 0], ["Sc", "1b", 0, 0, 0.5], ["Ga", "2d", "1/3", "2/3", 0.2735], ["Al", "2d", "1/3", "2/3", 0.7148]], "relaxed_in": "r²SCAN", "starting_structure": "a calculated one from the Alexandria database"}, "values": {"mean_charges_e": {"Ca": 1.33, "Sc": 1.39, "Ga": -2.06, "Al": 0.7}, "mean_basin_volumes_Å3": {"Ca": 14.4, "Sc": 12.4, "Ga": 30.9, "Al": 15.8}}, "ground_state": {"method": "r²SCAN", "program": "our DFT code", "energy_above_hull_meV_per_atom": 90, "magnetic_order": "none"}, "run_times": {"this_property": ["Our DFT code, r²SCAN single point with Bader charges (6 atoms, 972 k-points): 28 s on 4 vCPUs (Intel Xeon)."]}}